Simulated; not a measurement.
{"formula": "Rb3CeSc2Se6", "space_group": "C2/m", "property": "relaxed structure and formation energy", "method": {"name": "r²SCAN+rVV10", "program": "dft", "known_error": "On compounds with a large volume per atom in our tests, it missed measured formation enthalpies by 0.06 eV per atom and volumes by 1.7% on average. Its competing phases and elements may have used any of our builds. Put on one zero, their energies agreed within 0.13 meV per atom in nine of ten, but about one magnetic run in fifty ended in another state."}, "notes": ["A learned potential took the relaxation's first steps, and DFT finished it. No distortion of lower symmetry was looked for, except any that an order of spins or orbitals brings, so the crystal may be unstable against one.", "The hull is built from a list of measured and predicted phases of these elements, in the same method. Most of those were relaxed by a learned potential and then loosely by DFT, which in a few left the potential's cell as it was.", "In our tests the cohesive energies of 22 transition metals missed by 0.4 eV per atom on average, and a compound carries its elements' errors in proportion.", "A label such as Rb1 counts that element's sites, in the structure's order.", "The formation energy is relative to bcc Rb, fcc Ce, hcp Sc (ferromagnetic in r²SCAN+rVV10, unlike the real metal; the moments lower that metal by about 40 meV per Sc atom) and trigonal Se.", "Our list of phases has no other structure of this formula, so none was compared.", "r²SCAN leaves the 4f electron of trivalent Ce at the Fermi level, which can make an insulator a metal. A partly filled 4f shell has several states in r²SCAN, and a calculation can end in one that is up to 0.1 eV per atom above the lowest.", "Beside the open 4f shell of trivalent Ce, Eu or Yb, the gap in r²SCAN+rVV10 usually opens at the 4f levels, and was 4 to 8 times too narrow in our tests on five oxides.", "r²SCAN+rVV10 can choose the wrong magnetic order, or give one to a crystal that really has none.", "The moment on Ce is the spin alone, without the orbital moment, which opposes the spin and is usually larger."], "caution": "Some of these results are doubtful; see the notes after them.", "values": {"formation_energy_eV_per_atom": -1.899, "energy_above_hull_meV_per_atom": 18, "cohesive_energy_eV_per_atom": 4.52, "band_gap_eV": 0.6, "gap_is_direct": true, "least_direct_gap_eV": 0.6, "density_g_per_cm3": 4.57, "volume_Å3_per_atom": 29.07, "magnetic_order": "ferromagnetic", "kind_of_order_is_decided_in_this_method": false, "net_moment_μB_per_formula_unit": 1.0, "dimensions_of_bonding": 3, "is_polar": false, "nearest_neighbours_Å": {"Sc–Se": 2.76, "Ce–Se": 2.95, "Rb–Se": 3.3}, "neighbours": {"Rb1": "6 Se (2 at 3.30 and 4 at 3.45 Å)", "Rb2": "6 Se (2 at 3.33, 2 at 3.42 and 2 at 3.46 Å)", "Ce": "6 Se (2 at 2.95 and 4 at 2.96 Å) [CeSe₆ octahedron, angles 84 to 96°]", "Sc": "6 Se (4 at 2.76 and 2 at 2.77 Å) [ScSe₆ octahedron, angles 83 to 93°]", "Se1": "2 Sc at 2.76 Å, 1 Ce at 2.95 Å and 3 Rb (1 at 3.30 and 2 at 3.42 Å)", "Se2": "2 Sc at 2.76 and 2.77 Å, 1 Ce at 2.96 Å and 3 Rb (1 at 3.33, 1 at 3.45 and 1 at 3.46 Å)"}, "shortest_distances_of_other_pairs_Å": {"Rb–Rb": 4.0}, "lowest_mixture_of_other_formulas": [{"formula": "RbScSe2", "space_group": "R-3m", "share_of_atoms": 0.667, "formation_energy_eV_per_atom": -1.867, "structure_is_by_analogy": true}, {"formula": "RbCeSe2", "space_group": "R-3m", "share_of_atoms": 0.333, "formation_energy_eV_per_atom": -2.017, "structure_is_from": "the Materials Project"}], "energy_above_that_mixture_meV_per_atom": 18}, "structure": {"cell": {"a": 7.158, "b": 12.396, "c": 8.219, "beta": 106.94}, "sites": [["Rb", "2a", 0, 0, 0], ["Rb", "4g", 0, 0.3387, 0], ["Ce", "2d", 0, 0.5, 0.5], ["Sc", "4h", 0, 0.1672, 0.5], ["Se", "4i", 0.209, 0, 0.6908], ["Se", "8j", 0.2419, 0.3226, 0.693]], "relaxed_in": "r²SCAN+rVV10", "before_relaxation": {"source": "a calculated one from the Alexandria database", "space_group": "C2/m", "cell": {"a": 7.221, "b": 12.509, "c": 8.31, "beta": 106.89}, "sites": [["Rb", "2a", 0, 0, 0], ["Rb", "4g", 0, 0.3367, 0], ["Ce", "2d", 0, 0.5, 0.5], ["Sc", "4h", 0, 0.167, 0.5], ["Se", "4i", 0.2107, 0, 0.6893], ["Se", "8j", 0.2398, 0.3238, 0.6904]]}}, "notes_on_the_results": {"notes": ["Through its 6 Se, Ce shares edges with 6 Sc. Through its 6 Se, Sc shares edges with 3 Ce and 3 Sc. That count leaves out Rb.", "The magnetic order is undecided, since the lowest states are too close to rank with confidence. The spins lie 7.2 Å or more apart and hardly couple, so they would be paramagnetic at all but the lowest temperatures.", "The band gap is direct, at the zone-boundary point k = (0, 1, 0). Both edges of the gap belong to the majority spin. Here k is in the reciprocal axes of the conventional cell."]}, "run_times": {"relaxation_and_ground_state": ["The learned potential PET-MAD, first guess at the structure, which DFT may not use (12 atoms): 11 s on 4 vCPUs (AMD EPYC).", "r²SCAN+rVV10 single point (12 atoms, 30 k-points, spin-polarised): 67 s on 4 vCPUs (AMD EPYC).", "r²SCAN+rVV10 single point, 8 runs (spin-polarised): from 22 s (12 atoms, 63 k-points, light settings) to 2.2 min (12 atoms, 108 k-points) on 16 vCPUs, summing to 6.3 min.", "r²SCAN+rVV10 relaxation (12 atoms, 4×4×4 k-mesh, spin-polarised, 6 steps): 2.6 min on 16 vCPUs (AMD EPYC).", "r²SCAN+rVV10 single point (12 atoms, 63 k-points, light settings): 11 s on 4 vCPUs (Intel Xeon).", "r²SCAN+rVV10 single point, 2 runs (24 atoms, 32 k-points, spin-polarised, light settings): 20 to 21 s each on 16 vCPUs (AMD EPYC).", "r²SCAN+rVV10 single point with band energies, 2 runs (12 atoms, 108 k-points, spin-polarised): 40 s (bands at 39 k-points) and 46 s (bands at 137 k-points) on 16 vCPUs (AMD EPYC).", "Together these used 3.0 vCPU-hours."]}}